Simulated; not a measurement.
{"material": "amorphous Ti₈₄Zr₁₆ oxide", "family": "amorphous high-κ oxides", "design": {"base": "Ti", "second": "Zr", "second_percent": 16, "third": null, "third_percent": 0, "fourth": null, "fourth_percent": 0, "nitrogen": 0}, "nominal_atomic_percent": {"O": 66.67, "Ti": 28.0, "Zr": 5.33}, "method": "One cell of this glass, which learned potentials quenched from the melt and DFT then relaxed. One cell's values scatter about the glass's. Springs kept the hot anions from pairing. So fast a quench leaves more disorder than a real glass has, and the composition may really crystallise or unmix. VASP then calculated the cells in r²SCAN+rVV10 at one k-point, without spin. A cell counts as relaxed if no force is over 0.15 eV/Å. A learned potential proposes how the ions follow a strain or a field, and directions in which it slides are pinned. That can leave one cell's modulus a fifth too high. The moduli are Voigt's averages, an upper bound. Neighbours are counted within 1.32 times the cation's usual distance to its three nearest anions, and their means are over the cations. The mean bond length averages each kind of bond's median. The formation energy is from the elements' crystals and molecules, whose runs had their own cutoff and k-meshes, with no correction. The electrons' responses are plain r²SCAN's. The spectrum is of independent electrons on a finer mesh, with the empty bands raised by HSE06's shift. Tauc's line is fitted where α is 30,000 to 200,000 per cm, and no gap is given where it ends well below the cells' lowest transitions. The index is at 633 nm, from ε∞ in a finite field, with that spectrum's dispersion.", "check_against_measurements": {"summary": "Against measurements on dense films and bulk glasses of oxides and oxynitrides, this method's mean error, and its root-mean-square error in a change, were: density 1% low and 5% (45 cases); Young's modulus 18% low and 21% (29 cases); index 1% high and 3% (34 cases); dielectric constant κ 3% low and 37% (76 cases); Tauc gap 13% low and 23% (31 cases, and 1 with no value). Over amorphous materials of all sorts, they were 1% high and 2% for 50 bond lengths, and 1% high and 13% for 53 coordination numbers. No formation energy or thermal conductivity was compared.", "properties": {"density": {"bar": "met", "least_change_taken_as_resolved": "12%"}, "Young's modulus": {"bar": "missed, with an error in a change of 21% (23% among films), against a bar of 11% and 64% for predicting no change", "least_change_taken_as_resolved": "26%"}, "refractive index": {"bar": "missed, with an error in a change of 4.1% among films, against a bar of 3.5% and 19% for predicting no change", "least_change_taken_as_resolved": "7%"}, "dielectric constant κ": {"bar": "missed, with an error in a change of 37% (45% among films), against a bar of 15% and 90% for predicting no change", "least_change_taken_as_resolved": "57%"}, "Tauc gap": {"bar": "missed, with an error in a change of 23%, against a bar of 9% and 39% for predicting no change", "least_change_taken_as_resolved": "26%"}, "mean bond length": {"bar": "missed, with an error in a change of 2.7% among films, against a bar of 2% and 22% for predicting no change", "least_change_taken_as_resolved": "4%"}, "mean coordination number": {"bar": "missed, with an error in a change of 13% (15% among films), against a bar of 10% and 69% for predicting no change", "least_change_taken_as_resolved": "17%"}}}, "atoms_in_the_cell": {"O": 68, "Ti": 28, "Zr": 6}, "density_g_per_cm3": 4.357, "youngs_modulus_gpa": 139.571, "mean_coordination": 5.912, "mean_bond_length_angstrom": 1.979, "formation_energy_ev_per_atom": -3.367, "bulk_modulus_gpa": 108.896, "shear_modulus_gpa": 54.249, "failures": [], "structure_from_the_learned_potential": {"cubic_cell_side_angstrom": 10.423, "positions_angstrom": {"O": [[10.385, 9.877, 5.091], [7.672, 9.011, 6.175], [1.94, 6.678, 3.28], [5.244, 9.093, 5.746], [2.359, 2.734, 6.831], [9.914, 7.466, 7.352], [2.309, 7.026, 8.245], [4.444, 6.497, 4.968], [7.17, 9.918, 0.478], [8.556, 4.509, 6.603], [4.11, 1.653, 8.519], [4.164, 6.206, 10.107], [8.045, 5.596, 3.532], [9.862, 7.308, 4.661], [2.604, 4.344, 4.296], [3.202, 0.692, 5.804], [9.359, 8.535, 0.946], [10.368, 3.529, 9.854], [4.608, 7.691, 7.753], [1.418, 1.841, 4.146], [2.96, 4.784, 1.946], [6.537, 0.912, 5.083], [6.93, 7.63, 8.714], [6.701, 5.343, 9.893], [4.732, 8.903, 0.022], [1.292, 1.657, 9.086], [1.027, 10.119, 7.393], [1.272, 5.703, 10.387], [7.244, 7.215, 1.296], [3.234, 9.873, 8.81], [8.791, 9.469, 8.954], [9.033, 2.165, 4.813], [4.236, 0.707, 1.046], [10.302, 4.503, 4.327], [2.737, 9.37, 3.261], [1.113, 0.324, 0.947], [8.153, 4.048, 1.102], [5.054, 3.732, 0.696], [5.413, 5.096, 3.054], [0.298, 8.67, 2.832], [2.563, 8.327, 0.952], [2.344, 2.695, 0.805], [8.048, 2.784, 8.666], [4.02, 5.217, 7.143], [0.246, 3.629, 1.886], [2.626, 8.486, 5.618], [5.186, 9.761, 3.341], [7.066, 2.036, 2.629], [8.068, 9.773, 3.135], [6.958, 3.759, 4.653], [6.639, 6.196, 6.375], [1.573, 6.346, 5.749], [6.928, 7.639, 4.024], [8.524, 0.84, 7.315], [9.02, 1.248, 0.153], [5.745, 3.787, 8.313], [10.098, 6.025, 2.074], [4.494, 7.286, 2.252], [0.974, 8.417, 9.641], [6.171, 10.258, 8.361], [10.394, 2.682, 6.969], [2.802, 3.938, 8.931], [6.321, 1.654, 10.068], [4.154, 2.239, 3.392], [4.668, 2.924, 5.769], [0.519, 5.159, 7.815], [9.672, 1.4, 2.414], [9.279, 6.359, 9.829]], "Ti": [[1.044, 4.902, 2.995], [8.004, 0.675, 1.776], [7.9, 8.339, 10.248], [9.728, 4.982, 0.53], [0.799, 9.021, 1.035], [10.274, 0.993, 4.135], [0.42, 6.813, 8.86], [6.712, 9.496, 4.524], [6.453, 5.916, 4.607], [3.74, 9.733, 4.819], [6.843, 3.437, 9.878], [3.1, 8.166, 9.547], [2.868, 2.645, 4.938], [6.21, 8.758, 7.359], [3.695, 5.893, 3.457], [7.899, 0.789, 9.12], [8.689, 2.72, 6.709], [4.832, 0.317, 9.695], [0.504, 2.011, 0.559], [5.866, 2.343, 4.344], [1.043, 3.411, 8.29], [4.097, 9.094, 1.911], [1.202, 8.034, 4.355], [3.138, 6.771, 6.569], [2.852, 4.893, 0.087], [3.952, 2.492, 1.535], [4.133, 3.299, 7.572], [2.334, 0.781, 7.738]], "Zr": [[10.002, 5.756, 6.052], [5.696, 5.907, 1.181], [9.582, 9.49, 7.007], [8.784, 7.579, 2.836], [8.543, 3.627, 3.225], [5.731, 5.926, 8.169]]}}, "structure_relaxed_by_dft": {"cubic_cell_side_angstrom": 10.428, "positions_angstrom": {"O": [[10.359, 9.909, 5.091], [7.672, 9.005, 6.163], [1.946, 6.699, 3.295], [5.238, 9.099, 5.747], [2.365, 2.746, 6.838], [9.922, 7.468, 7.355], [2.31, 7.024, 8.243], [4.437, 6.507, 4.98], [7.19, 9.932, 0.446], [8.571, 4.502, 6.625], [4.107, 1.645, 8.532], [4.168, 6.213, 10.106], [8.062, 5.599, 3.533], [9.858, 7.334, 4.663], [2.617, 4.355, 4.316], [3.186, 0.678, 5.829], [9.367, 8.527, 0.937], [10.364, 3.56, 9.814], [4.605, 7.682, 7.747], [1.416, 1.871, 4.161], [2.913, 4.831, 1.956], [6.564, 0.9, 5.073], [6.909, 7.625, 8.734], [6.7, 5.337, 9.905], [4.753, 8.894, 0.024], [1.315, 1.662, 9.122], [1.013, 10.171, 7.405], [1.286, 5.703, 10.371], [7.25, 7.219, 1.291], [3.249, 9.857, 8.785], [8.798, 9.453, 8.952], [9.027, 2.202, 4.867], [4.244, 0.691, 1.038], [10.316, 4.512, 4.312], [2.735, 9.373, 3.277], [1.056, 0.325, 1.014], [8.143, 4.042, 1.109], [5.039, 3.75, 0.718], [5.402, 5.11, 3.065], [0.294, 8.672, 2.835], [2.568, 8.354, 0.943], [2.385, 2.717, 0.82], [8.05, 2.784, 8.697], [4.02, 5.209, 7.142], [0.247, 3.65, 1.865], [2.629, 8.495, 5.632], [5.189, 9.754, 3.333], [7.018, 2.034, 2.633], [8.046, 9.756, 3.11], [6.946, 3.77, 4.644], [6.647, 6.233, 6.381], [1.568, 6.361, 5.752], [6.923, 7.636, 4.025], [8.525, 0.831, 7.342], [9.041, 1.241, 0.17], [5.75, 3.781, 8.325], [10.107, 6.037, 2.053], [4.492, 7.29, 2.248], [0.978, 8.417, 9.645], [6.18, 10.236, 8.363], [10.405, 2.644, 7.021], [2.81, 3.932, 8.946], [6.318, 1.648, 10.087], [4.145, 2.222, 3.402], [4.672, 2.904, 5.784], [0.529, 5.169, 7.791], [9.57, 1.466, 2.514], [9.285, 6.354, 9.827]], "Ti": [[1.047, 4.91, 2.949], [7.997, 0.694, 1.784], [7.908, 8.331, 10.243], [9.719, 4.964, 0.527], [0.791, 9.011, 1.051], [10.264, 1.035, 4.171], [0.413, 6.827, 8.866], [6.714, 9.493, 4.505], [6.479, 5.909, 4.606], [3.735, 9.732, 4.815], [6.851, 3.434, 9.904], [3.11, 8.156, 9.541], [2.867, 2.666, 4.94], [6.221, 8.739, 7.339], [3.698, 5.873, 3.48], [7.917, 0.773, 9.162], [8.693, 2.713, 6.756], [4.858, 0.304, 9.677], [0.617, 1.995, 0.397], [5.869, 2.338, 4.353], [1.05, 3.46, 8.263], [4.105, 9.088, 1.901], [1.211, 8.031, 4.354], [3.146, 6.78, 6.572], [2.863, 4.894, 0.091], [3.992, 2.457, 1.539], [4.141, 3.316, 7.58], [2.387, 0.756, 7.686]], "Zr": [[10.001, 5.764, 6.024], [5.702, 5.92, 1.186], [9.578, 9.492, 6.998], [8.789, 7.577, 2.827], [8.561, 3.599, 3.238], [5.74, 5.924, 8.177]]}}, "run_times": ["melt and quench on the learned potential PET-MAD-S 1.6 (with VASP's single points, to correct its pressure), 6 runs (99 to 102 atoms): 4,089 to 6,876 s each on 4 vCPUs (AMD EPYC, Intel Xeon).", "r²SCAN+rVV10 relaxation in VASP, 6 runs (99 to 102 atoms): 450 to 7,457 s each on 16 vCPUs (AMD EPYC, Intel Xeon).", "r²SCAN response to a field in VASP, 4 runs (99 to 102 atoms): 973 to 2,160 s each on 16 vCPUs (AMD EPYC, Intel Xeon).", "r²SCAN+rVV10 force constants in VASP, 4 runs (99 to 102 atoms): 817 to 1,548 s each on 16 vCPUs (AMD EPYC, Intel Xeon).", "r²SCAN+rVV10 elastic constants in VASP, 6 runs (99 to 102 atoms): 1,813 to 4,599 s each on 16 vCPUs (AMD EPYC, Intel Xeon).", "HSE06 levels in VASP, 4 runs (99 to 102 atoms): 216 to 424 s each on 16 vCPUs (AMD EPYC, Intel Xeon).", "r²SCAN optical spectrum in VASP, 4 runs (99 to 102 atoms): 732 to 1,068 s each on 16 vCPUs (AMD EPYC, Intel Xeon)."]}